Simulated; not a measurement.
{"formula": "CsH2SI", "space_group": "Pmma", "property": "band gap", "method": {"name": "HSE06, without phonons or spin–orbit coupling, but for the values that name the coupling", "program": "dft", "known_error": "In our tests on crystals other than halides to which it gave 4 to 6 eV, HSE06 missed 14 measured band gaps by 0.4 eV on average, nearly always too narrow, and 28 edges of absorption by as much, either way."}, "notes": ["The change that spin–orbit coupling makes to the gap is from HSE06 made self-consistent with it."], "caution": "The crystal's structure or ground state is in some doubt; see the notes after the results.", "structure": {"cell": {"a": 10.444, "b": 5.595, "c": 5.596}, "sites": [["Cs", "2a", 0, 0, 0], ["H", "4k", 0.25, 0.1779, 0.3657], ["S", "2e", 0.25, 0, 0.5314], ["I", "2f", 0.25, 0.5, -0.0002]], "relaxed_in": "r²SCAN+rVV10", "starting_structure": "a calculated one, made by putting other elements into a structure from the Materials Project or the Crystallography Open Database and relaxing it with the learned potential PET-OMat"}, "values": {"band_gap_eV": 4.72, "gap_type": "direct", "valence_top_at": "Γ", "conduction_bottom_at": "Γ", "least_direct_gap_eV": 4.72, "band_gap_with_spin_orbit_eV": 4.5, "least_direct_gap_with_spin_orbit_eV": 4.5}, "ground_state": {"method": "r²SCAN+rVV10", "program": "dft", "energy_above_hull_meV_per_atom": 40, "band_gap_eV": 4.06, "band_gap_with_spin_orbit_eV": 3.87, "magnetic_order": "none"}, "notes_on_the_results": {"notes": ["The remaining notes are on the crystal's structure and ground state.", "The crystal's relaxation moved far from the starting structure."]}, "run_times": {"this_property": ["HSE06 single point with band energies (10 atoms, 18 k-points, bands at 6 k-points): 11 s on 16 vCPUs (Intel Xeon).", "HSE06 single point (10 atoms, 18 k-points): 9 s on 16 vCPUs (Intel Xeon).", "HSE06+SOC single point (10 atoms, 18 k-points): 22 s on 16 vCPUs (AMD EPYC).", "Together these used 11 vCPU-minutes."]}}